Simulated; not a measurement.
{"formula": "Sr3Ga2Al3", "space_group": "P6_3/mmc", "property": "electric field gradients and quadrupole couplings", "method": {"name": "r²SCAN", "program": "dft", "known_error": "In our tests on 74 crystals, 83 quadrupole couplings of various elements lay typically 10% from the measured ones, and within 25% four times in five, though small ones can be far off."}, "notes": ["The gradients are for atoms at rest. Vzz is the tensor's principal value of largest size. A coupling is the size of eQVzz/h, for the isotope's tabulated quadrupole moment Q (Stone, IAEA, INDC(NDS)-0833, 2021). A site's number counts its element's sites in the structure's order."], "caution": "Some of these results are doubtful; see the notes after them.", "structure": {"cell": {"a": 5.719, "c": 14.356}, "sites": [["Sr", "2a", 0, 0, 0], ["Sr", "4f", "1/3", "2/3", 0.1219], ["Ga", "4f", "1/3", "2/3", 0.6045], ["Al", "6h", 0.8371, 0.6742, 0.25]], "relaxed_in": "r²SCAN", "starting_structure": "a calculated one, made by putting other elements into a structure from the Materials Project or the Crystallography Open Database and relaxing it with the learned potential PET-OMat"}, "values": {"sites": {"Sr1": {"Vzz_1e21_V_per_m2": 0.38, "asymmetry": 0.0, "isotope": "87Sr", "quadrupole_coupling_size_MHz": 2.81, "highest_NQR_line_MHz": 0.468}, "Sr2": {"Vzz_1e21_V_per_m2": -0.71, "asymmetry": 0.0, "isotope": "87Sr", "quadrupole_coupling_size_MHz": 5.27, "highest_NQR_line_MHz": 0.878}, "Ga": {"Vzz_1e21_V_per_m2": -3.36, "asymmetry": 0.0, "isotope": "69Ga", "quadrupole_coupling_size_MHz": 13.9, "highest_NQR_line_MHz": 6.96}, "Al": {"Vzz_1e21_V_per_m2": 0.7, "asymmetry": 0.74, "Vzz_axis": "at right angles to c", "isotope": "27Al", "quadrupole_coupling_size_MHz": 2.48, "highest_NQR_line_MHz": 0.685}}}, "ground_state": {"method": "r²SCAN", "program": "dft", "energy_above_hull_meV_per_atom": 0, "magnetic_order": "none"}, "notes_on_the_results": {"notes": ["At Al, a coarser mesh of k-points changes the gradient by 7%.", "By Löwdin's projections, Al's p orbital along the axis of Vzz holds 0.64 electrons, and the two across it 0.75 each on average. These counts move charge from anions to cations, so they compare only between sites with like neighbours, and to about 0.03 electron. In our tests an imbalance of under 0.2 electron followed the gradient poorly.", "At Sr1, Sr2 and Ga, a coarser mesh of k-points may change the gradient by up to a quarter, or by 0.04 × 10²¹ V/m² where it is small."]}, "run_times": {"this_property": ["r²SCAN single point with electric field gradients, 2 runs (16 atoms): 9 s (324 k-points) and 10 s (605 k-points) on 16 vCPUs (AMD EPYC).", "r²SCAN single point (16 atoms, 324 k-points): 14 s on 16 vCPUs (AMD EPYC).", "Together these used 8.8 vCPU-minutes."]}}